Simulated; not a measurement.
{"formula": "C13H15NO5S", "space_group": "P-1", "property": "refractive index and optical absorption", "method": {"name": "r²SCAN+rVV10 by independent particles, moved to HSE06's gap, without excitons, local fields, phonons or spin–orbit coupling", "program": "dft", "known_error": "In our tests on three crystals of molecules or rare-gas atoms the refractive index was 6 to 9% too high, partly because their relaxed cells are denser than the measured ones."}, "notes": ["Local fields, which are strong in a molecule or a molecular ion, would lower the index most along its bonds, and can halve the birefringence, though they hardly changed a carbonate's.", "The onsets rest on HSE06's gap, which is too narrow in such crystals, and leave out excitons, which lower a real edge and so take back much of that error, or reverse it. In our two tests, that gap lay 0.3 and 0.4 eV above the measured edge of absorption.", "Coordinates of k are in the reciprocal axes of the conventional cell.", "The remaining notes are on the crystal's structure and ground state.", "In a crystal of molecules, the gap in r²SCAN+rVV10 was typically 35 to 45% narrower than by G₀W₀ in our tests."], "structure": {"cell": {"a": 7.815, "b": 8.059, "c": 10.562, "alpha": 90.55, "beta": 80.39, "gamma": 79.78}, "sites": [["C", "2i", 0.0149, 0.2543, 0.1883], ["C", "2i", 0.0489, 0.8798, 0.3247], ["C", "2i", 0.1373, 0.0051, 0.2804], ["C", "2i", 0.1255, 0.5938, 0.7686], ["C", "2i", 0.1374, 0.0878, 0.6097], ["C", "2i", 0.1776, 0.6134, 0.4157], ["C", "2i", 0.3204, 0.9703, 0.2146], ["C", "2i", 0.3183, 0.1066, 0.8887], ["C", "2i", 0.3836, 0.2152, 0.5447], ["C", "2i", 0.4013, 0.8083, 0.1635], ["C", "2i", 0.4242, 0.0956, 0.2064], ["C", "2i", 0.3974, 0.9429, 0.8449], ["C", "2i", 0.4201, 0.232, 0.8863], ["H", "2i", 0.0316, 0.8342, 0.8712], ["H", "2i", 0.074, 0.6583, 0.4969], ["H", "2i", 0.0804, 0.5077, 0.7068], ["H", "2i", 0.1337, 0.2901, 0.1338], ["H", "2i", 0.1561, 0.5262, 0.8532], ["H", "2i", 0.1842, 0.4793, 0.3964], ["H", "2i", 0.1778, 0.1367, 0.9253], ["H", "2i", 0.2452, 0.6311, 0.7173], ["H", "2i", 0.3021, 0.6371, 0.4395], ["H", "2i", 0.3197, 0.8437, 0.8505], ["H", "2i", 0.3652, 0.2228, 0.2413], ["H", "2i", 0.3639, 0.3588, 0.9245], ["H", "2i", 0.4112, 0.1576, 0.4482], ["H", "2i", 0.4114, 0.3428, 0.5432], ["H", "2i", 0.4633, 0.1373, 0.6047], ["O", "2i", 0.0589, 0.1684, 0.3023], ["O", "2i", 0.156, 0.7018, 0.0655], ["O", "2i", 0.1997, 0.2334, 0.5981], ["O", "2i", 0.2265, 0.9518, 0.573], ["O", "2i", 0.3592, 0.4929, 0.1672], ["N", "2i", 0.1323, 0.7082, 0.3037], ["S", "2i", 0.2618, 0.6615, 0.1639]], "relaxed_in": "r²SCAN+rVV10", "starting_structure": "a measured one from the Crystallography Open Database"}, "values": {"refractive_index_at_long_wavelengths": 1.75, "electronic_permittivity": 3.06, "refractive_index_at_589_nm": 1.81, "refractive_index_at_589_nm_by_polarisation": {"at 18° from c": 1.57, "at 27° from b": 1.81, "at 30° from a": 2.02}, "birefringence_at_long_wavelengths": 0.349, "birefringence_at_589_nm": 0.448, "abbe_number": 15, "onset_of_direct_absorption_at_1_per_μm_eV": 3.66, "onset_above_band_gap_eV": 0.16, "onset_of_direct_absorption_at_10_per_μm_eV": 3.72, "direct_absorption_at_589_nm_per_μm": 0, "efficiency_of_an_ideal_solar_cell_0.5_μm_thick_by_direct_absorption_percent": 0.8}, "ground_state": {"method": "r²SCAN+rVV10", "program": "dft", "energy_above_hull_meV_per_atom": 257, "magnetic_order": "none"}, "notes_on_the_results": {"notes": ["Every transition is moved up by 0.76 eV, which makes the least direct gap 3.50 eV, as in HSE06. That is also its band gap.", "The transition across r²SCAN+rVV10's least direct gap, at the zone-boundary point k = (0, 0.5, 0), is forbidden or nearly so: its Kane energy 2|p|²/m is under 0.01 eV. The first transition at that point whose mean Kane energy is 1 eV or more lies 0.24 eV higher.", "Some polarisation reaches 1 per μm at 3.61 eV, and at 4.82 eV all of them do, a spread of 1.21 eV. The first polarisation lies at 32° from a and the last at 22° from c, 70° apart.", "Up to 11 eV, the mean ε₂, smoothed by 0.1 eV, has 5 peaks, of which the lowest in energy and the most prominent are 4.4 at 3.9 eV, 1.8 at 4.9 eV, 3.0 at 5.9 eV and 1.2 at 6.8 eV."]}, "run_times": {"this_property": ["HSE06 single point with band energies (70 atoms, 18 k-points, bands at 6 k-points): 21 s on 32 vCPUs (AMD EPYC).", "r²SCAN+rVV10 single point with independent-particle optics (70 atoms, 32 k-points, 270 bands, k·p interpolation between the k-points): 2.0 min on 16 vCPUs (Intel Xeon).", "r²SCAN+rVV10 single point with independent-particle optics (70 atoms, 32 k-points, 1 k-point for the optics, 96 empty bands): 51 s on 16 vCPUs (Intel Xeon).", "Together these used 57 vCPU-minutes."]}}